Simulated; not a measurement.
{"formula": "VAs2", "space_group": "C2/m", "property": "electron–phonon coupling and superconductivity", "method": {"name": "An attempt at harmonic phonons and their coupling to the electrons by linear response in r²SCAN, without spin–orbit coupling, and then at the isotropic Eliashberg equations, with an assumed μ* of 0.13, the conventional value (arXiv:cond-mat/9604124), which we take at the phonons' root mean square energy", "program": "dft"}, "notes": ["The DFT code relaxed the crystal again in r²SCAN, where its volume is the same. Linear response gave its harmonic phonons and their coupling to the electrons, on a mesh that stands for a supercell 12 Å wide. The electrons' smearing of 0.4 eV, with which the phonons were calculated, can hide a weak charge-density wave. For the sums over the Fermi surface, the phonons and their coupling were interpolated onto a much denser mesh."], "caution": "Some of these results are doubtful; see the notes after them.", "structure": {"cell": {"a": 9.031, "b": 3.284, "c": 7.473, "beta": 119.94}, "sites": [["V", "4i", 0.1546, 0, 0.1946], ["As", "4i", 0.1475, 0, 0.5345], ["As", "4i", 0.4038, 0, 0.1039]], "relaxed_in": "r²SCAN", "starting_structure": "a calculated one from the Materials Project"}, "values": {"electron_phonon_coupling_lambda": null, "superconducting_temperature_K": null}, "ground_state": {"method": "r²SCAN", "program": "dft", "energy_above_hull_meV_per_atom": 7, "magnetic_order": "none"}, "notes_on_the_results": {"notes": ["No value is given. It is a semimetal or a poor metal, with a plasma energy of 1.1 eV in r²SCAN, whose few carriers depend too much on the functional and the mesh.", "The run's numbers follow all the same. They may be far off.", "Coupling: λ = 0.09, with 0.12 states per eV per atom at r²SCAN's Fermi level. The phonons that couple have a logarithmic mean of 21.0 meV and a root mean square of 27.0 meV, so λ⟨ω²⟩ = 63 meV². That product goes inversely as the mass of the atoms that move, so it weighs light atoms most, and compares the strength of scattering only between crystals of like masses. The highest phonon is 43.0 meV.", "Phonons under 23.5 meV give half of λ. By wavevector, the 10% of the zone that couples most strongly gives half. The three lowest of the 18 branches give 23%. By the atoms that move, V gives 0.03 and As gives 0.05.", "Transition: the isotropic Eliashberg equations give none down to 0.1 K with an assumed repulsion of μ* = 0.13, or even 0.10.", "The coupling makes the electrons 1 + λ = 1.09 times as heavy, and with that their heat capacity over the temperature is γ = 0.94 mJ/(mol K²) per formula unit. The bands alone give a plasma energy of E = 1.1 eV and a Fermi speed of v = 0.26 × 10⁶ m/s, in the mean over directions. With no isotropic transition, no gap, penetration depth or coherence length is given.", "With an eighth of the points on the mesh for the Fermi surface, λ comes out 1% lower. The full mesh's density of states is within 3% of the converged one. The phonons' own mesh wasn't refined. At q = (0, 0, 0.5), q = (0.5, 0.5, 0) and q = (1, 0, −0.5) in the reciprocal axes of the cell that is given, where a distortion would double the primitive cell, the phonons are merely interpolated, so an instability there could be missed."], "on_the_method": {"known_error": "In our tests on 39 superconductors it gave 0.3 to 5.5 times the measured transition temperature, and typically 1.3 times, on 20 its λ was typically 1.5 times the value inferred from experiment, and a few metals that hardly superconduct, or don't, got transitions of up to 12 K. Those runs had passed the checks that this one failed."}}, "run_times": {"this_property": ["r²SCAN single point, 2 runs (6 atoms): 12 s (108 k-points) and 34 s (960 k-points) on 4 vCPUs (Intel Xeon).", "r²SCAN relaxation (6 atoms, 400 k-points, 2 steps): 11 s on 16 vCPUs (Intel Xeon).", "r²SCAN DFPT electron–phonon coupling with its ground state, Boltzmann resistivity and Eliashberg equations (6 atoms, 648 k-points, 24-point q-mesh, 12,288-point fine k- and q-mesh): 74 min on 60 vCPUs (Intel Xeon).", "Together these used 74 vCPU-hours."]}}